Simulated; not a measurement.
{"formula": "Ag2Al2GeO6", "space_group": "C2/m", "property": "band gap under pressure", "method": {"name": "r²SCAN, from cells of slightly less and more volume with the shape and atoms relaxed, at 0 K", "program": "dft", "known_error": "In our tests of r²SCAN on nine mostly stiff crystals without moments, the gap's dE/d ln V was on average 1.0 eV from the measured one and its dE/dP 7 meV per GPa, though a soft crystal's error per GPa can be many times that."}, "notes": ["The remaining notes are on the crystal's structure and ground state.", "r²SCAN puts Cu's and Ag's filled d levels too high, so such a compound's gap is typically 0.8 to 1.5 eV too narrow, and can close."], "caution": "The crystal's structure or ground state is in some doubt; see the notes after the results.", "structure": {"cell": {"a": 4.938, "b": 8.585, "c": 7.093, "beta": 119.51}, "sites": [["Ag", "4g", 0, 0.3329, 0], ["Al", "4h", 0, 0.3378, 0.5], ["Ge", "2c", 0, 0, 0.5], ["O", "4i", 0.2179, 0, 0.3482], ["O", "8j", 0.2762, 0.1683, 0.6581]], "relaxed_in": "r²SCAN", "starting_structure": "a calculated one from the Alexandria database"}, "values": {"gap_slope_with_pressure_meV_per_GPa": 21.8, "gap_slope_with_log_volume_eV": -2.97, "least_direct_gap_slope_with_log_volume_eV": -2.52, "hydrostatic_bulk_modulus_GPa": 136}, "ground_state": {"method": "r²SCAN", "program": "dft", "energy_above_hull_meV_per_atom": 50, "band_gap_eV": 1.97, "magnetic_order": "none"}, "notes_on_the_results": {"notes": ["With 2% less and more volume (steps of 0.02 in ln V), and the shape and atoms relaxed, the pressure changes by +2.83 and −2.62 GPa, which is a bulk modulus of 136 GPa. Each 1% of volume changes a by 0.33%, b by 0.32% and c by 0.15%, and the angles too.", "The r²SCAN gap changes by +60 meV when squeezed and by −59 meV when stretched, so dE/d ln V is −2.97 eV and dE/dP is 21.8 meV per GPa.", "The least direct gap changes by +51 meV when squeezed and by −50 meV when stretched, so its dE/d ln V is −2.52 eV and its dE/dP is 18.5 meV per GPa.", "The remaining notes are on the crystal's structure and ground state.", "The crystal's relaxation moved far from the starting structure."]}, "run_times": {"this_property": ["r²SCAN relaxation in a fixed cell, 9 runs (11 atoms, 324 k-points): from 9 s (1 step) to 17 s (5 steps) on 16 vCPUs (AMD EPYC), summing to 1.9 min.", "r²SCAN single point with band energies, 3 runs (11 atoms, bands at 64 k-points): from 15 s (81 k-points) to 17 s (80 k-points) on 4 vCPUs (AMD EPYC), summing to 48 s.", "Together these used 34 vCPU-minutes."]}}